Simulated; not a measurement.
{"formula": "FeRh4Ge2", "space_group": "R-3m", "property": "surface energy and work function", "of": {"face": "(0 1 -1 2)", "termination": "half a plane of Fe, with 2 Rh at 0.85 Å beneath it as cut"}, "method": {"name": "r²SCAN on a slab", "program": "dft", "known_error": "In our r²SCAN tests on four faces of Fe and Ni, work functions were 0.25 to 1.0 eV too low, and Fe's mean surface energy matched measurement; other magnets' are untested."}, "notes": ["The slab was started in the crystal's magnetic order, and no other was tried at the face.", "The surface stress is rough: in our test on one face of a metal, it went from 0.8 to 1.9 N/m with the mesh and the thickness.", "The moments are sizes, for each element's outermost atoms, however deep those lie. Each is within a sphere whose radius is about 0.4 of its atom's shortest bond, so a change in that bond at the face changes the value by that alone.", "The cut leaves half of one plane on each side, and a face that ends in a whole plane can have very different values.", "The cut breaks 20.1 Rh–Rh (2.91 to 2.96 Å), 13.4 Fe–Rh (2.53 Å), 13.4 Rh–Ge (2.50 to 2.58 Å) and 10.1 Fe–Ge (2.99 Å) bonds per nm², for the two new faces together.", "The slab is bare and stoichiometric. A learned potential (PET-OMat) chose its cut and starting positions, from which r²SCAN relaxed it. A reconstruction may have been missed, and no other thickness was tried.", "The remaining notes are on the crystal's structure and ground state.", "r²SCAN can give a metal moments that are too large, or that the real one lacks, and can choose the wrong order."], "values": {"surface_energy_J_per_m2": 1.89, "work_function_eV": 4.24, "tensile_surface_stress_averaged_over_directions_N_per_m": 1.3, "outer_atoms_move_out_from_slab_middle_A": {"Fe": -0.08}, "moment_within_spheres_of_topmost_atoms_μB": {"Fe": 3.36, "Rh": 0.35}, "their_moment_within_spheres_in_the_crystal_μB": {"Fe": 3.33, "Rh": 0.29}}, "structure": {"cell": {"a": 4.143, "c": 20.378}, "sites": [["Fe", "3a", 0, 0, 0], ["Rh", "6c", 0, 0, 0.1241], ["Rh", "6c", 0, 0, 0.3739], ["Ge", "6c", 0, 0, 0.2451]], "relaxed_in": "r²SCAN", "starting_structure": "a calculated one from the Alexandria database", "slab": {"atoms": 56, "thickness_A": 13.5, "surface_cell": {"a": 7.2, "b": 8.29, "gamma": 90.0}}}, "ground_state": {"method": "r²SCAN", "program": "dft", "energy_above_hull_meV_per_atom": 0, "magnetic_order": "ferromagnetic"}, "notes_on_the_results": {"notes": ["Another cut of this face gives 1.9 J/m², as the mean of its two sides."]}, "run_times": {"this_property": ["The learned potential PET-OMat, first guess at the structure, which DFT may not use (7 atoms): 16 s on 4 vCPUs (AMD EPYC).", "The learned potential PET-OMat, screening and relaxations of candidate slabs, 3 runs (at most 96 atoms): from 28 s (1 face) to 3.1 min (14 faces) on 16 vCPUs, summing to 4.5 min.", "r²SCAN relaxation in a fixed cell, 4 runs (spin-polarised, cell with vacuum): from 23 s (14 atoms, 81 k-points, 4 steps) to 3.4 min (56 atoms, 25 k-points, 4 steps) on 16 vCPUs, summing to 7.0 min.", "r²SCAN single point, 8 runs (spin-polarised): from 19 s (14 atoms, 196 k-points, cell with vacuum) to 7.4 min (56 atoms, 56 k-points, cell with vacuum) on 16 vCPUs, summing to 22 min.", "Together these used 9.0 vCPU-hours.", "These runs were for 4 cuts of its faces together."]}}